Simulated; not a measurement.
{"reaction": "InMe2(nPr) → InMe2 + nPr", "what": "Loss of nPr from dimethyl(propyl)indium as a radical, in the gas", "ligands": {"Me": "methyl", "nPr": "propyl"}, "about": "Each species is calculated as one uncharged molecule in vacuum, in its lowest form found, whatever its form in a real solid, liquid or vapour. Molecules are chosen to fill series, and some have never been made.", "series": ["Loss of nPr from MMe2(nPr) as a radical, in the gas", "Loss of X from InMe2X as a radical, in the gas", "Loss of nPr from In(nPr)Z2 as a radical, in the gas"], "method": {"program": "The DFT code, in Gaussian basis sets, with all electrons and scalar relativity (X2C).", "structures": "Shapes, conformers and spins were searched with the learned potential OrbMol-v2. The lowest few of each spin were then relaxed in PBE0-D3(BJ), which also gave the harmonic vibrations. That used x2c-TZVPPall on C and H, and the energies' basis on other atoms.", "energies": "Single points on those structures, each with a search for lower electronic states, in x2c-TZVPPall (quadruple zeta from K on) with added diffuse functions, and with no counterpoise correction. Open shells are unrestricted, and so is a singlet where that lowers it. Each species has the spin that is lowest in ωB97M-V, which is the main method. ωB97M(2) is a double hybrid.", "CCSD(T)": "On restricted Hartree–Fock orbitals, in x2c-TZVPPall, plus MP2's change on going to x2c-QZVPPall with added diffuse functions. Hf to Hg instead have cc-pwCVTZ-PP and cc-pwCVQZ-PP, with core potentials. The valence is correlated, with any shells just under it, and the rest is frozen. It isn't extrapolated to a complete basis.", "thermal_terms": "An ideal gas at 1 bar, of rigid rotors with PBE0-D3(BJ)'s unscaled harmonic vibrations. The entropy of modes under about 100 cm⁻¹ is damped by Grimme's formula. Only one conformer counts, so entropies and free energies of floppy molecules are rough. All the methods share these terms, and the spin–orbit shift.", "charges_and_bond_orders": "Intrinsic charges and spin populations come from the DFT code's own form of intrinsic atomic orbitals, and bond orders are Wiberg–Mayer indices in similar orbitals.", "spin_orbit_coupling": "Its shift is that of self-consistent two-component PBE0, in a triple-zeta basis with spin–orbit core potentials on heavy atoms. A light degenerate radical has its first-order lowering instead, and a free F, Cl or Br atom has its hydride's shift plus that lowering (an atom's from the DFT code's built-in PBE atom)."}, "check_against_measurements": "This reaction counts as unchecked, as the check had too few cases like it. On 36 measured main-group bond enthalpies (nearly all to H, halogens or alkyls, and none of them to Ga or In), ωB97M-V is off by a mean of 10 kJ/mol (3.1%), and passes the marks that were set beforehand.", "check_of_the_search": "Of 139 random reactions that were searched again, with 2.5 times the effort and other random starts, 0 of 263 species and 2 of 32 saddles came out over 4 kJ/mol lower. The largest fall in a barrier was 41 kJ/mol (13%). The reaction enthalpies moved by a mean of 0.1 kJ/mol (0.04%). That leaves out 1 whose repeat hadn't ended.", "products_less_reactants": {"enthalpy_at_298_K_kJ_per_mol": {"ωB97M-V": 251.7, "PBE0-D3(BJ)": 236.8, "r²SCAN-D4": 219.7, "ωB97M(2)": 254.4, "CCSD(T)": 252.4}, "agreement": "The 5 values agree on its sign. They span 35 kJ/mol, or 14% of ωB97M-V's.", "its_parts_kJ_per_mol": {"ωB97M-V electronic energy": 264.3, "spin–orbit shift": 0.0, "PBE0-D3(BJ) zero-point energy": -15.0, "heating to 298 K": 2.5}, "PBE0-D3(BJ)_entropy_at_298_K_J_per_mol_K": 182, "ωB97M-V_Gibbs_energy_at_1_bar_kJ_per_mol": {"298 K": 198, "500 K": 159, "700 K": 120}, "D3(BJ)_dispersion's_part_of_PBE0's_value_kJ_per_mol": 10.4}, "the_broken_bond_in_PBE0-D3(BJ)": {"ligand": "nPr", "distances_Å": {"In–C": 2.177}, "bond_order": 0.83, "relaxed_force_constant_N_per_m": 176, "ligand's_intrinsic_charge_e": -0.3, "ligand's_Bader_charge_e": -0.39, "electronic_energy_to_part_the_unrelaxed_fragments_kJ_per_mol": 284, "their_relaxation_afterwards_kJ_per_mol": {"the rest": -1, "the ligand": -34}}, "ceilings_on_the_rate": {"method": "A rough ceiling, as no path was searched: the equilibrium constant, times the rate at which the two products would rejoin if every collision of hard spheres 5 Å across did so, and at most kT/h. A barrier to rejoining, a change of spin or the need to line up makes the real rate lower, perhaps by powers of ten. It's the forward rate alone, in the high-pressure limit, so a small molecule at a reactor's pressure can be far slower, and a surface far faster. The rates aren't checked against measurements, and an error of 10 kJ/mol changes one 8-fold at 300 °C. The methods share their entropies, whose error can be tenfold too, and isn't in the spread.", "200 °C": {"log10_of_the_rate_per_s": {"ωB97M-V": -8.3, "PBE0-D3(BJ)": -6.6, "r²SCAN-D4": -4.7, "ωB97M(2)": -8.6, "CCSD(T)": -8.4}, "spread_across_methods_in_powers_of_ten": 3.8, "in_ωB97M-V": {"set_by": "the products' parting", "ΔH_kJ_per_mol": 251, "log10_of_the_prefactor_of_exp(−ΔH/RT)_per_s": 19.4}}, "300 °C": {"log10_of_the_rate_per_s": {"ωB97M-V": -3.4, "PBE0-D3(BJ)": -2.0, "r²SCAN-D4": -0.5, "ωB97M(2)": -3.6, "CCSD(T)": -3.5}, "spread_across_methods_in_powers_of_ten": 3.2, "in_ωB97M-V": {"set_by": "the products' parting", "ΔH_kJ_per_mol": 250, "log10_of_the_prefactor_of_exp(−ΔH/RT)_per_s": 19.4}}, "400 °C": {"log10_of_the_rate_per_s": {"ωB97M-V": 0.0, "PBE0-D3(BJ)": 1.2, "r²SCAN-D4": 2.5, "ωB97M(2)": -0.2, "CCSD(T)": 0.0}, "spread_across_methods_in_powers_of_ten": 2.7, "in_ωB97M-V": {"set_by": "the products' parting", "ΔH_kJ_per_mol": 249, "log10_of_the_prefactor_of_exp(−ΔH/RT)_per_s": 19.4}}}, "species": [{"species": "InMe2(nPr)", "name": "dimethyl(propyl)indium", "formula": "C5H13In", "spin": "singlet", "starts_relaxed": {"by the learned potential": 32, "by DFT, until clearly higher": 3}, "in_PBE0-D3(BJ)": {"bonds_to_the_centre": [{"ligand": "Me", "count": 2, "distances_Å": {"In–C": 2.168}, "bond_order": 0.84, "relaxed_force_constant_N_per_m": 182, "ligand's_intrinsic_charge_e": -0.34}, {"ligand": "nPr", "count": 1, "distances_Å": {"In–C": 2.177}, "bond_order": 0.83, "relaxed_force_constant_N_per_m": 176, "ligand's_intrinsic_charge_e": -0.3}], "angles_degrees": {"C–In–C": [119, 120, 122]}, "centre's_charge_e": {"intrinsic": 0.97, "Bader": 1.22}, "dipole_moment_D": 0.28, "highest_filled_level_eV": -6.61, "orbital_gap_eV": 5.76, "zero_point_energy_kJ_per_mol": 427.9, "entropy_at_298_K_J_per_mol_K": 445, "strongest_harmonic_infrared_bands_[cm⁻¹,km/mol]": [[695, 51], [733, 70], [3030, 52], [3048, 50], [3095, 63]], "atoms_Å": "In 0.000 0.000 0.000; C -1.421 -0.721 1.470; H -1.217 -1.763 1.721; H -2.432 -0.675 1.058; H -1.394 -0.126 2.383; C 0.304 -1.146 -1.811; H 1.127 -0.753 -2.408; H 0.510 -2.191 -1.569; H -0.605 -1.123 -2.417; C -0.891 3.211 1.107; C 0.500 2.717 1.467; C 1.109 1.834 0.387; H -1.588 2.375 0.988; H -1.302 3.870 1.875; H -0.877 3.766 0.165; H 0.452 2.172 2.415; H 1.144 3.585 1.655; H 1.196 2.383 -0.556; H 2.128 1.534 0.654"}}, {"species": "InMe2", "name": "dimethylindium", "formula": "C2H6In", "spin": "doublet", "⟨S²⟩_in_ωB97M-V": 0.754, "starts_relaxed": {"by the learned potential": 16, "by DFT, until clearly higher": 1}, "in_PBE0-D3(BJ)": {"bonds_to_the_centre": [{"ligand": "Me", "count": 2, "distances_Å": {"In–C": 2.196}, "bond_order": 0.87, "relaxed_force_constant_N_per_m": 154, "ligand's_intrinsic_charge_e": -0.31}], "angles_degrees": {"C–In–C": [118]}, "centre's_charge_e": {"intrinsic": 0.63, "Bader": 0.77}, "centre's_intrinsic_spin_population": 0.71, "dipole_moment_D": 0.25, "highest_filled_level_eV": -4.88, "orbital_gap_eV": 2.68, "zero_point_energy_kJ_per_mol": 181.3, "entropy_at_298_K_J_per_mol_K": 340, "strongest_harmonic_infrared_bands_[cm⁻¹,km/mol]": [[467, 48], [718, 47], [3043, 39], [3134, 24], [3164, 14]], "atoms_Å": "In 0.000 0.000 0.000; C 1.225 0.946 -1.559; H 1.843 1.720 -1.097; H 1.878 0.186 -1.992; H 0.613 1.384 -2.345; C 0.968 -0.555 1.892; H 0.259 -0.539 2.718; H 1.372 -1.564 1.794; H 1.788 0.138 2.093"}}, {"species": "nPr", "name": "propyl radical", "formula": "C3H7", "smiles": "[CH2]CC", "spin": "doublet", "⟨S²⟩_in_ωB97M-V": 0.753}], "run_times": ["search over shapes, conformers and spins, with the learned potential OrbMol-v2, 3 runs (9 to 19 atoms): 22 to 110 s each on 4 vCPUs (AMD EPYC).", "PBE0-D3(BJ) relaxations and vibrations, in the DFT code (19 atoms): 263 s on 8 vCPUs (AMD EPYC).", "single points in four functionals, with PBE0's charges and bond orders, in the DFT code (19 atoms): 115 s on 8 vCPUs (AMD EPYC).", "PBE0-D3(BJ) relaxations and vibrations, in the DFT code, 2 runs (9 to 10 atoms): 15 to 76 s each on 4 vCPUs (AMD EPYC).", "single points in four functionals, with PBE0's charges and bond orders, in the DFT code, 2 runs (9 to 10 atoms): 35 to 70 s each on 4 vCPUs (AMD EPYC).", "PBE0 single points without and with spin–orbit coupling, in the DFT code (19 atoms): 11 s on 8 vCPUs (AMD EPYC).", "CCSD(T) in a triple-zeta basis, and MP2 in a quadruple-zeta one, in the DFT code (19 atoms): 199 s on 16 vCPUs (AMD EPYC).", "PBE0 single points without and with spin–orbit coupling, in the DFT code, 2 runs (9 to 10 atoms): 13 to 22 s each on 4 vCPUs (AMD EPYC).", "CCSD(T) in a triple-zeta basis, and MP2 in a quadruple-zeta one, in the DFT code, 2 runs (9 to 10 atoms): 22 to 49 s each on 8 vCPUs (AMD EPYC).", "PBE0-D3(BJ) single points of the two unrelaxed fragments, in the DFT code (9 atoms): 10 s on 4 vCPUs (AMD EPYC)."]}